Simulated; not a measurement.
{"material": "amorphous Hf₅₄Al₂₇Si₁₉ oxide", "family": "amorphous high-κ oxides", "design": {"base": "Hf", "second": "Al", "second_percent": 27, "third": "Si", "third_percent": 19, "fourth": null, "fourth_percent": 0, "nitrogen": 0}, "nominal_atomic_percent": {"Al": 9.42, "Hf": 18.85, "O": 65.1, "Si": 6.63}, "method": "The learned potential PET-MAD-S 1.6 cooled 6 melts of about 101 atoms (starting temperature 4200 to 4400 K) at 92 to 97 K/ps, with its pressure corrected to DFT's, to 45% of their starting temperature, and then to 300 K in a few ps. r²SCAN+rVV10 then relaxed each glass's atoms and volume at 0 K. Springs kept the hot anions from pairing. So fast a quench leaves more disorder than a real glass has, and the composition may really crystallise or unmix. VASP then calculated the cells in r²SCAN+rVV10 at one k-point, without spin. A cell counts as relaxed if no force is over 0.15 eV/Å. A learned potential proposes how the ions follow a strain or a field, and directions in which it slides are pinned. That can leave one cell's modulus a fifth too high. The moduli are Voigt's averages, an upper bound. Neighbours are counted within 1.32 times the cation's usual distance to its three nearest anions, and their means are over the cations. The mean bond length averages each kind of bond's median. The formation energy is from the elements' crystals and molecules, whose runs had their own cutoff and k-meshes, with no correction. The electrons' responses are plain r²SCAN's. The spectrum is of independent electrons on a finer mesh, with the empty bands raised by HSE06's shift. Tauc's line is fitted where α is 30,000 to 200,000 per cm, and no gap is given where it ends well below the cells' lowest transitions. The index is at 633 nm, from ε∞ in a finite field, with that spectrum's dispersion.", "check_against_measurements": {"summary": "Against measurements on dense films and bulk glasses of oxides and oxynitrides, this method's mean error, and its root-mean-square error in a change, were: density 1% low and 5% (45 cases); Young's modulus 18% low and 21% (29 cases); index 1% high and 3% (34 cases); dielectric constant κ 3% low and 37% (76 cases); Tauc gap 13% low and 23% (31 cases, and 1 with no value). Over amorphous materials of all sorts, they were 1% high and 2% for 50 bond lengths, and 1% high and 13% for 53 coordination numbers. No formation energy or thermal conductivity was compared.", "properties": {"density": {"bar": "met", "least_change_taken_as_resolved": "12%"}, "Young's modulus": {"bar": "missed, with an error in a change of 21% (23% among films), against a bar of 11% and 64% for predicting no change", "least_change_taken_as_resolved": "26%"}, "refractive index": {"bar": "missed, with an error in a change of 4.1% among films, against a bar of 3.5% and 19% for predicting no change", "least_change_taken_as_resolved": "7%"}, "dielectric constant κ": {"bar": "missed, with an error in a change of 37% (45% among films), against a bar of 15% and 90% for predicting no change", "least_change_taken_as_resolved": "57%"}, "Tauc gap": {"bar": "missed, with an error in a change of 23%, against a bar of 9% and 39% for predicting no change", "least_change_taken_as_resolved": "26%"}, "mean bond length": {"bar": "missed, with an error in a change of 2.7% among films, against a bar of 2% and 22% for predicting no change", "least_change_taken_as_resolved": "4%"}, "mean coordination number": {"bar": "missed, with an error in a change of 13% (15% among films), against a bar of 10% and 69% for predicting no change", "least_change_taken_as_resolved": "17%"}}}, "density_g_per_cm3": {"mean": 6.509, "standard_error": 0.132, "cells": 6}, "youngs_modulus_gpa": {"mean": 126.333, "standard_error": 9.19, "cells": 6}, "refractive_index": {"mean": 1.861, "standard_error": 0.025, "cells": 4}, "static_dielectric_constant": {"mean": 11.98, "standard_error": 0.568, "cells": 4}, "tauc_gap_ev": {"mean": 5.849, "standard_error": 0.131, "cells": 4}, "mean_coordination": {"mean": 5.344, "standard_error": 0.068, "cells": 6}, "mean_bond_length_angstrom": {"mean": 1.966, "standard_error": 0.004, "cells": 6}, "formation_energy_ev_per_atom": {"mean": -3.432, "standard_error": 0.009, "cells": 6}, "reuss_lower_bound_on_youngs_modulus_gpa": 115.17, "neighbours": {"Al": {"O": {"number": 4.5, "median_distance_angstrom": 1.807}}, "Hf": {"O": {"number": 6.237, "median_distance_angstrom": 2.101}}, "O": {"Al": {"number": 0.661, "median_distance_angstrom": 1.807}, "Hf": {"number": 1.8, "median_distance_angstrom": 2.101}, "Si": {"number": 0.408, "median_distance_angstrom": 1.626}}, "Si": {"O": {"number": 4.025, "median_distance_angstrom": 1.626}}}, "spectrum": {"note": "Near and below the gap it includes the defect states that so fast a quench leaves.", "photon_energy_ev": [4.8, 5.3, 5.8, 6.3, 6.8, 7.3, 7.8, 8.3, 8.8], "epsilon_2": [0.0, 0.0, 0.017, 0.24, 0.841, 1.845, 2.936, 3.439, 3.632]}, "notes_on_the_results": {"remarks": ["HSE06's highest filled and lowest empty levels at Γ, which may be a defect's, lie 5.61, 5.61, 5.96, 5.49 eV apart in the cells. It puts the six levels on each side of the gap 1.14 eV further apart, on average, than r²SCAN does.", "Tauc's line is fitted to the cells' mean r²SCAN spectrum of independent electrons, raised by that much, where α is 30,000 to 200,000 cm⁻¹. α first reaches 10,000 cm⁻¹ at 6.10 eV and 100,000 cm⁻¹ at 6.75 eV.", "The cells' own indices are 1.869, 1.788, 1.898, 1.888, and those cells' mean density is 6.460 g/cm³."]}, "run_times": ["melt and quench on the learned potential PET-MAD-S 1.6 (with VASP's single points, to correct its pressure), 6 runs (98 to 103 atoms): 4,971 to 8,183 s each on 4 vCPUs (AMD EPYC, Intel Xeon).", "r²SCAN+rVV10 relaxation in VASP, 6 runs (98 to 103 atoms): 205 to 461 s each on 16 vCPUs (AMD EPYC, Intel Xeon).", "r²SCAN response to a field in VASP, 4 runs (98 to 103 atoms): 677 to 2,531 s each on 16 vCPUs (AMD EPYC, Intel Xeon).", "r²SCAN+rVV10 force constants in VASP, 4 runs (98 to 103 atoms): 644 to 779 s each on 16 vCPUs (AMD EPYC).", "r²SCAN+rVV10 elastic constants in VASP, 6 runs (98 to 103 atoms): 843 to 1,325 s each on 16 vCPUs (AMD EPYC, Intel Xeon).", "HSE06 levels in VASP, 4 runs (98 to 103 atoms): 119 to 224 s each on 16 vCPUs (AMD EPYC, Intel Xeon).", "r²SCAN optical spectrum in VASP, 4 runs (98 to 103 atoms): 490 to 801 s each on 16 vCPUs (AMD EPYC, Intel Xeon).", "r²SCAN response to a field in VASP (again, by damped steps, as the Born charges had missed their sum rule) (100 atoms): 1,581 s on 16 vCPUs (Intel Xeon)."]}